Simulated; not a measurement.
{"material": "amorphous SiO₂/largely crystalline HfO₂ with an oxide layer of 75% Ba and 25% B", "family": "dipole layers between amorphous silica and largely crystalline hafnia", "design": {"dopant": "B", "codopant": "Ba", "share": 75}, "added_cations_1e14_per_cm2": {"B": 1.81, "Ba": 5.44}, "method": "Learned potentials made this structure. NEP89 quenched the two films, and PET-MAD relaxed them, and then, with every mass set to 25 u, melted the middle of the stack at 5000 K, held it at 3200 K for 4.5 ps, cooled it to 1400 K in 9 ps and then to 100 K, and relaxed it. r²SCAN at 500 eV (PAW, Γ point, dipole correction) then relaxed it for up to 12 steps, towards 0.12 eV/Å. Atoms tagged 0 stayed where the potentials put them, and those tagged 2 moved as one body. The undoped stacks' and crystalline oxides' values were calculated beforehand in the DFT code, with the same PAW files. A threshold shift is the vacuum step of a blank, which is the same stack with a layer of HfO₂, less this stack's.", "check_against_measurements": "This method missed its check: for six elements, differences between mean shifts were 0.32 V off, where 0.25 was allowed and predicting no change gives 0.44. That supports a large change's direction, and not its size. The other quantities are unchecked. No measured shift was compared for B. No measured shift was compared for Ba.", "limits": "There is no silicon channel, gate metal or fixed charge, and the layer was put at the interface by hand. The potentials have no explicit long-range electrostatics. PET-MAD's energies favour large dipoles more than r²SCAN's do, so it probably exaggerates differences between layers. The slab's free faces can set its gap. The melt's height is fixed by an assumed volume for each oxide, which the added thickness mostly repeats.", "note": "This is one small glass. Its step scatters from glass to glass by 0.6 to 1.2 V, depending on the layer, so only the mean of many is a prediction. A state's shares are as the DFT code divides it among the atoms, and another division would give other shares.", "zero_of_the_shifts": "The blank only adds HfO₂ to HfO₂, which should shift nothing, yet its vacuum step lies 0.26 ± 0.05 V from that of the stack with no layer, for an unknown cause. So the zero of these shifts is unsure by about that much, and those from the blank were mostly more negative than the measured ones.", "threshold_shift_of_all_cells_V": {"mean": -1.201, "standard_error": 0.093, "cells": 127, "mean_from_the_stack_with_no_layer": -0.94}, "r2SCAN": {"vacuum_step_hafnia_less_silica_eV": -0.352, "slab_gap_eV": 4.037, "highest_filled_state_shares": {"Si": 0.0, "O": 0.94, "Hf": 0.04, "Ba": 0.02, "B": 0.0}, "lowest_empty_state_shares": {"Si": 0.11, "O": 0.66, "Hf": 0.07, "Ba": 0.14, "B": 0.02}, "threshold_shift_V": -1.128, "largest_force_left_eV_per_angstrom": 0.069, "dopants": {"B": {"effective_coordination_number": 2.94, "oxygen_bond_angstrom": 1.376, "share_of_its_oxygens_on_Si": 0.33, "share_of_its_oxygens_on_Hf": 0.5}, "Ba": {"effective_coordination_number": 4.58, "oxygen_bond_angstrom": 2.66, "share_of_its_oxygens_on_Si": 0.36, "share_of_its_oxygens_on_Hf": 0.59}}, "Si_O_Si_bridges": 44, "oxygens_on_one_Si": 8, "O_O_bonds": 0}, "structure_from_the_learned_potentials": {"cell_angstrom": [10.5, 10.5, 30.0], "elements": "Si O Si O O O O O O Si O O Si O O O Si O O O Si O O O Si O O O O O Si O Si Si Si Si Si Si O O O O O Si Si O O O Si O O Si O Si Si O O Si O Si O O O O Si O O O O O Si O O Hf O O O O O O O O Hf Hf O Hf O O Hf O O O O O O O O O Hf Hf Hf Hf Hf Hf Hf O Hf O O O O O Hf Hf Hf Hf O O O Hf O O O Hf O O O Hf O O O O O Hf Hf O O O O Hf O Hf O O O Ba O O B O Ba O O Ba Ba Ba O B Ba O O", "tags": "00101001100001000111111100000101000011100011011011010110011001000110111021122122111211212121211222121211122111121121221122221122221212211212122111111111111111111", "positions_angstrom": [[4.132, 8.754, 6.182], [2.688, 8.373, 5.48], [2.058, 9.357, 14.186], [7.721, 10.191, 6.544], [0.554, 9.886, 14.193], [3.812, 10.216, 6.79], [1.936, 1.716, 6.301], [3.871, 3.014, 10.356], [4.517, 9.41, 12.067], [5.612, 3.394, 6.894], [0.353, 2.418, 8.39], [10.269, 0.332, 6.897], [8.254, 7.881, 8.718], [9.262, 2.828, 10.562], [8.756, 3.938, 8.153], [3.432, 5.638, 8.6], [9.342, 2.672, 8.984], [2.838, 0.778, 11.232], [2.257, 8.46, 12.745], [6.477, 2.834, 10.9], [3.591, 8.09, 11.906], [5.102, 5.122, 10.785], [0.403, 4.27, 11.821], [1.336, 6.046, 9.926], [0.407, 1.832, 6.852], [3.043, 1.366, 8.57], [9.001, 9.326, 8.7], [4.945, 4.82, 6.471], [0.233, 7.231, 5.802], [10.488, 6.816, 11.892], [9.237, 6.753, 6.24], [3.268, 7.805, 10.331], [8.638, 3.799, 6.526], [2.546, 6.866, 9.225], [3.883, 5.871, 7.046], [1.753, 7.31, 6.328], [1.108, 5.677, 11.475], [8.074, 2.415, 14.376], [5.176, 0.77, 10.018], [9.83, 2.774, 6.025], [2.514, 5.866, 6.15], [5.71, 3.415, 8.498], [9.01, 2.977, 13.116], [3.834, 0.354, 12.469], [7.04, 8.724, 6.324], [4.77, 4.36, 13.286], [2.636, 8.574, 15.424], [8.46, 1.379, 8.506], [5.339, 3.669, 10.079], [3.065, 0.212, 13.867], [4.424, 7.41, 7.07], [8.822, 6.817, 11.711], [5.634, 8.903, 5.52], [4.265, 5.39, 12.176], [9.328, 3.855, 11.829], [9.16, 6.843, 7.863], [8.917, 5.226, 5.813], [3.696, 1.45, 10.005], [8.281, 7.362, 10.238], [3.354, 1.25, 7.002], [6.888, 8.104, 7.846], [8.435, 5.21, 11.739], [7.098, 3.296, 6.229], [4.581, 2.198, 6.49], [8.854, 0.055, 7.656], [5.158, 1.273, 12.574], [8.07, 0.808, 14.246], [1.863, 7.658, 7.947], [8.264, 7.825, 12.794], [4.574, 6.958, 12.564], [6.204, 1.247, 11.239], [8.114, 7.74, 5.578], [9.208, 1.537, 24.465], [6.894, 1.721, 19.027], [0.36, 3.413, 18.797], [6.399, 1.535, 24.516], [9.209, 5.04, 24.463], [8.087, 8.497, 20.759], [1.469, 3.286, 22.704], [3.964, 8.536, 24.466], [5.352, 9.893, 18.584], [0.126, 5.075, 20.618], [1.518, 8.547, 19.311], [0.003, 10.284, 24.092], [2.914, 3.183, 18.924], [4.242, 3.245, 20.4], [3.959, 1.542, 24.461], [5.402, 5.045, 20.716], [7.836, 1.537, 22.992], [8.143, 3.394, 18.829], [4.0, 6.785, 22.507], [2.913, 1.515, 20.866], [9.215, 8.538, 24.466], [5.322, 4.669, 15.563], [5.618, 6.701, 18.747], [3.956, 5.04, 24.467], [6.398, 5.035, 24.517], [3.994, 3.293, 22.506], [6.804, 5.054, 19.291], [5.253, 6.786, 24.092], [6.829, 8.43, 19.096], [2.588, 5.037, 22.99], [9.548, 3.313, 20.382], [9.518, 6.771, 20.366], [4.259, 6.792, 20.409], [6.719, 3.287, 22.703], [0.006, 6.786, 24.088], [1.992, 5.011, 17.084], [5.412, 8.51, 20.592], [8.085, 1.601, 20.799], [7.96, 10.338, 18.896], [9.245, 3.285, 22.509], [1.682, 5.064, 19.055], [1.551, 1.522, 18.988], [7.836, 5.037, 22.992], [4.178, 10.262, 20.37], [9.248, 10.285, 22.508], [1.149, 5.037, 24.514], [8.094, 5.046, 20.859], [9.412, 10.294, 20.35], [1.149, 1.535, 24.52], [6.405, 8.538, 24.518], [6.722, 10.285, 22.7], [5.248, 3.287, 24.09], [8.855, 2.787, 15.725], [5.403, 1.457, 20.359], [6.724, 6.788, 22.706], [5.256, 10.285, 24.09], [1.472, 10.287, 22.704], [3.999, 10.283, 22.509], [0.401, 6.836, 18.788], [9.249, 6.788, 22.506], [5.618, 3.422, 18.761], [2.591, 8.538, 22.992], [2.585, 1.537, 22.993], [0.078, 1.512, 20.477], [2.902, 5.041, 20.78], [1.475, 6.788, 22.698], [2.752, 10.244, 18.962], [10.499, 3.285, 24.092], [0.112, 8.534, 20.734], [7.841, 8.537, 22.993], [1.156, 8.535, 24.515], [2.858, 8.537, 20.893], [2.916, 6.945, 18.907], [9.877, 0.346, 16.289], [2.616, 5.498, 12.103], [8.128, 6.694, 18.806], [6.013, 10.207, 17.38], [6.561, 9.108, 16.794], [9.727, 10.209, 12.032], [7.397, 0.276, 11.499], [1.499, 1.573, 17.057], [3.906, 6.72, 16.447], [3.753, 2.688, 16.492], [6.595, 9.327, 13.902], [6.64, 3.19, 14.203], [5.636, 4.12, 14.392], [9.947, 4.668, 16.682], [6.174, 1.049, 17.139], [0.233, 10.109, 18.744]]}, "structure_after_r2SCAN": {"cell_angstrom": [10.5, 10.5, 30.0], "elements": "Si O Si O O O O O O Si O O Si O O O Si O O O Si O O O Si O O O O O Si O Si Si Si Si Si Si O O O O O Si Si O O O Si O O Si O Si Si O O Si O Si O O O O Si O O O O O Si O O Hf O O O O O O O O Hf Hf O Hf O O Hf O O O O O O O O O Hf Hf Hf Hf Hf Hf Hf O Hf O O O O O Hf Hf Hf Hf O O O Hf O O O Hf O O O Hf O O O O O Hf Hf O O O O Hf O Hf O O O Ba O O B O Ba O O Ba Ba Ba O B Ba O O", "tags": "00101001100001000111111100000101000011100011011011010110011001000110111021122122111211212121211222121211122111121121221122221122221212211212122111111111111111111", "positions_angstrom": [[4.132, 8.754, 6.182], [2.688, 8.373, 5.48], [2.05, 9.286, 14.179], [7.721, 10.191, 6.544], [0.53, 9.754, 14.252], [3.812, 10.216, 6.79], [1.936, 1.716, 6.301], [3.85, 3.053, 10.34], [4.477, 9.448, 12.05], [5.612, 3.394, 6.894], [0.353, 2.418, 8.39], [10.269, 0.332, 6.897], [8.254, 7.881, 8.718], [9.263, 2.851, 10.554], [8.756, 3.938, 8.153], [3.432, 5.638, 8.6], [9.342, 2.672, 8.984], [2.786, 0.825, 11.232], [2.238, 8.436, 12.706], [6.448, 2.843, 10.917], [3.587, 8.11, 11.885], [5.13, 5.154, 10.746], [0.446, 4.257, 11.819], [1.34, 6.044, 9.92], [0.407, 1.832, 6.852], [3.043, 1.366, 8.57], [9.001, 9.326, 8.7], [4.945, 4.82, 6.471], [0.233, 7.231, 5.802], [10.52, 6.798, 11.904], [9.237, 6.753, 6.24], [3.277, 7.816, 10.308], [8.638, 3.799, 6.526], [2.546, 6.866, 9.225], [3.883, 5.871, 7.046], [1.753, 7.31, 6.328], [1.138, 5.672, 11.473], [8.121, 2.382, 14.349], [5.138, 0.799, 10.045], [9.83, 2.774, 6.025], [2.514, 5.866, 6.15], [5.71, 3.415, 8.498], [9.097, 2.92, 13.098], [3.769, 0.372, 12.473], [7.04, 8.724, 6.324], [4.84, 4.41, 13.256], [2.74, 8.478, 15.342], [8.46, 1.379, 8.506], [5.334, 3.683, 10.073], [2.982, 0.193, 13.853], [4.424, 7.41, 7.07], [8.858, 6.824, 11.714], [5.634, 8.903, 5.52], [4.312, 5.42, 12.148], [9.368, 3.853, 11.839], [9.16, 6.843, 7.863], [8.917, 5.226, 5.813], [3.666, 1.484, 10.016], [8.297, 7.338, 10.231], [3.354, 1.25, 7.002], [6.888, 8.104, 7.846], [8.478, 5.21, 11.783], [7.098, 3.296, 6.229], [4.581, 2.198, 6.49], [8.854, 0.055, 7.656], [5.08, 1.308, 12.593], [8.122, 0.774, 14.2], [1.863, 7.658, 7.947], [8.298, 7.834, 12.793], [4.598, 6.994, 12.526], [6.152, 1.267, 11.28], [8.114, 7.74, 5.578], [9.299, 1.391, 24.379], [6.958, 1.588, 18.94], [0.411, 3.285, 18.698], [6.49, 1.389, 24.429], [9.3, 4.894, 24.376], [8.169, 8.352, 20.659], [1.56, 3.14, 22.617], [4.055, 8.39, 24.38], [5.404, 9.718, 18.488], [0.215, 4.939, 20.533], [1.583, 8.398, 19.234], [0.094, 10.138, 24.005], [2.976, 3.039, 18.841], [4.314, 3.097, 20.316], [4.05, 1.396, 24.375], [5.487, 4.899, 20.64], [7.927, 1.391, 22.906], [8.204, 3.252, 18.744], [4.091, 6.639, 22.42], [2.991, 1.372, 20.774], [9.306, 8.392, 24.379], [5.419, 4.558, 15.544], [5.679, 6.556, 18.666], [4.047, 4.894, 24.38], [6.489, 4.889, 24.43], [4.085, 3.147, 22.42], [6.866, 4.906, 19.21], [5.344, 6.64, 24.006], [6.899, 8.274, 19.01], [2.678, 4.891, 22.904], [9.613, 3.178, 20.289], [9.592, 6.626, 20.277], [4.336, 6.647, 20.329], [6.81, 3.141, 22.616], [0.097, 6.64, 24.001], [2.059, 4.879, 16.996], [5.501, 8.363, 20.513], [8.153, 1.458, 20.704], [8.029, 10.202, 18.802], [9.336, 3.139, 22.422], [1.754, 4.902, 18.982], [1.62, 1.371, 18.922], [7.927, 4.891, 22.905], [4.254, 10.108, 20.283], [9.339, 10.139, 22.422], [1.24, 4.891, 24.427], [8.179, 4.907, 20.764], [9.478, 10.151, 20.268], [1.24, 1.389, 24.433], [6.496, 8.392, 24.431], [6.813, 10.139, 22.614], [5.339, 3.141, 24.003], [8.86, 2.773, 15.708], [5.47, 1.301, 20.255], [6.815, 6.642, 22.619], [5.347, 10.139, 24.004], [1.563, 10.141, 22.617], [4.09, 10.137, 22.423], [0.453, 6.691, 18.685], [9.34, 6.642, 22.419], [5.676, 3.28, 18.681], [2.682, 8.392, 22.906], [2.676, 1.391, 22.906], [0.144, 1.378, 20.391], [2.987, 4.886, 20.692], [1.566, 6.642, 22.612], [2.819, 10.094, 18.885], [10.59, 3.139, 24.006], [0.194, 8.383, 20.657], [7.931, 8.391, 22.907], [1.246, 8.389, 24.429], [2.942, 8.387, 20.801], [2.975, 6.785, 18.838], [9.844, 0.301, 16.314], [2.658, 5.5, 12.078], [8.197, 6.543, 18.707], [6.072, 10.053, 17.298], [6.632, 8.964, 16.696], [9.707, 10.356, 12.134], [7.33, 0.28, 11.538], [1.563, 1.408, 16.992], [3.974, 6.603, 16.424], [3.759, 2.581, 16.406], [6.572, 9.293, 13.906], [6.695, 3.143, 14.068], [5.711, 4.075, 14.342], [9.977, 4.731, 16.623], [6.231, 0.894, 17.059], [0.294, 9.967, 18.677]]}, "run_times": ["melt and quench of 2 cells with the learned potential PET-MAD, 64 runs (161 atoms): 2,412 to 5,776 s each on 4 vCPUs (AMD EPYC, Intel Xeon).", "r²SCAN relaxation, 127 runs (161 atoms): 145 to 1,361 s each on 16 vCPUs (AMD EPYC, Intel Xeon).", "HSE06 single point, 4 runs (161 atoms): 415 to 1,049 s each on 16 vCPUs (AMD EPYC, Intel Xeon)."]}